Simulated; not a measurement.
{"formula": "Cs2RbBi2", "space_group": "C2/c", "property": "Bader charges", "method": {"name": "r²SCAN+rVV10, with Bader's analysis of the density", "program": "our DFT code", "known_error": "In our tests on over 100 crystals, our DFT code's and VASP's mean charges of an element differed by 0.01 e in the median, and by about 0.3 e at most, in perchlorates, where our DFT code's match a calculation with all the electrons."}, "notes": ["A Bader charge is not an oxidation state: in a salt it's usually smaller, and in an alloy it also counts how the atoms share the space.", "Our own script averages the atoms' charges, and gives any maximum of the density on a bond between two like atoms of a non-metal or metalloid to those atoms.", "Electrons between the atoms, as in an electride, count as an atom's unless the density has a maximum there.", "The values leave out spin–orbit coupling."], "caution": "The crystal's structure or ground state is in some doubt; see the notes after the results.", "structure": {"cell": {"a": 9.833, "b": 10.238, "c": 10.004, "beta": 102.92}, "sites": [["Cs", "8f", 0.2122, 0.0502, 0.4914], ["Rb", "4e", 0, 0.6585, 0.25], ["Bi", "8f", 0.0987, 0.2822, 0.1581]], "relaxed_in": "r²SCAN+rVV10", "starting_structure": "a calculated one, made by putting other elements into a structure from the Materials Project or the Crystallography Open Database and relaxing it with the learned potential PET-OMat"}, "values": {"mean_charges_e": {"Cs": 0.65, "Rb": 0.73, "Bi": -1.02}, "mean_basin_volumes_Å3": {"Cs": 42.9, "Rb": 33.9, "Bi": 61.3}}, "ground_state": {"method": "r²SCAN+rVV10", "program": "our DFT code", "energy_above_hull_meV_per_atom": 34, "magnetic_order": "ferromagnetic", "kind_of_order_is_decided_in_this_method": false}, "notes_on_the_results": {"notes": ["The remaining notes are on the crystal's structure and ground state.", "The magnetic order is undecided, since a rougher run with opposed spins, which are slight within the atomic spheres, ended near or below parallel spins and wasn't followed up. DFT often gives a metal weak moments that the real one lacks, so this one's may not be real.", "The moments vanish in a run with spin–orbit coupling, so the magnetic order that is given may exist only without it."]}, "run_times": {"this_property": ["Our DFT code, r²SCAN+rVV10 single point with Bader charges (10 atoms, 180 k-points, spin-polarised): 2.9 min on 16 vCPUs (Intel Xeon)."]}}